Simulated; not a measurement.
{"formula": "K2CuNbS4", "space_group": "Fddd", "property": "formation and cohesive energy", "units": {"formation energy": "eV per atom", "cohesive energy": "eV per atom"}, "notes": ["The measured volume is a single paper's, mostly at room temperature, and other papers' can differ from it by 1 or 2%.", "These energies are for 0 K, without zero-point motion, and without spin–orbit coupling unless their method names it.", "The starting structure is a measured one from the Crystallography Open Database, with 16 atoms in the primitive cell.", "A method without structure_from relaxed the crystal itself. Its time sums all of its runs on this crystal, with any search of magnetic orders. A method with structure_from starts from that ground state, whose runs its time leaves out, and so does one with relaxed_again_from, which then relaxes the crystal by its own method. Runs on elements and free atoms, which many crystals share, are mostly left out too. Machines differ, so like runs' times can differ severalfold. K-points are counted before symmetry."], "calculated": {"the local density approximation": [{"method": "LDA", "program": "our DFT code", "notes": ["Its PAW files were made for PBE, and in tests two programs' LDA formation energies typically differed by 0.01 eV per atom, and by 0.02 in oxides."], "values": {"formation energy": -1.085}, "volume_above_measured_percent": -10.3, "vCPU_hours": 0.11, "longest_run": "Our DFT code, LDA single point with band energies (16 atoms, 30 k-points, bands at 44 k-points): 23 s on 4 vCPUs (Intel Xeon)"}], "GGAs": [{"method": "BLYP", "program": "our DFT code", "values": {"formation energy": -1.188}, "volume_above_measured_percent": 11.6, "vCPU_hours": 0.15, "longest_run": "Our DFT code, BLYP relaxation (16 atoms, 20 k-points, 7 steps): 37 s on 4 vCPUs (Intel Xeon)"}, {"method": "PBE", "program": "VASP 6.6.1", "values": {"formation energy": -1.076}, "volume_above_measured_percent": 3.8}, {"method": "PBE", "program": "our DFT code", "values": {"formation energy": -1.079}, "volume_above_measured_percent": 3.8, "vCPU_hours": 0.19, "longest_run": "Our DFT code, PBE single point (16 atoms, 20 k-points, spin-polarised): 33 s on 4 vCPUs (Intel Xeon)"}, {"method": "PBEsol", "program": "our DFT code", "values": {"formation energy": -1.061}, "volume_above_measured_percent": -3.8, "vCPU_hours": 0.12, "longest_run": "Our DFT code, PBEsol single point (16 atoms, 160 k-points): 33 s on 4 vCPUs (Intel Xeon)"}, {"method": "PBEsol", "program": "VASP 6.6.1", "values": {"formation energy": -1.059}, "volume_above_measured_percent": -3.6}, {"method": "revPBE", "program": "our DFT code", "values": {"formation energy": -1.058}, "volume_above_measured_percent": 11.9, "vCPU_hours": 0.22, "longest_run": "Our DFT code, revPBE single point (16 atoms, 20 k-points, spin-polarised): 34 s on 4 vCPUs (Intel Xeon)"}, {"method": "RPBE", "program": "our DFT code", "values": {"formation energy": -1.062}, "volume_above_measured_percent": 13.4, "vCPU_hours": 0.13, "longest_run": "Our DFT code, RPBE relaxation (16 atoms, 20 k-points, 5 steps): 28 s on 4 vCPUs (Intel Xeon)"}], "GGAs with dispersion forces": [{"method": "BEEF-vdW", "program": "VASP 6.6.1", "values": {"formation energy": -1.112}, "volume_above_measured_percent": 4.8}, {"method": "optB86b-vdW", "program": "VASP 6.6.1", "values": {"formation energy": -1.117}, "volume_above_measured_percent": -3.5}, {"method": "optB88-vdW", "program": "VASP 6.6.1", "values": {"formation energy": -1.171}, "volume_above_measured_percent": -2.4}, {"method": "PBE+D3", "program": "our DFT code", "values": {"formation energy": -1.062}, "volume_above_measured_percent": -5.1, "vCPU_hours": 0.17, "longest_run": "Our DFT code, PBE+D3 single point (16 atoms, 20 k-points, spin-polarised): 33 s on 4 vCPUs (Intel Xeon)"}, {"method": "rev-vdW-DF2", "program": "VASP 6.6.1", "values": {"formation energy": -1.11}, "volume_above_measured_percent": -2.9}, {"method": "revPBE+D3", "program": "our DFT code", "values": {"formation energy": -1.033}, "volume_above_measured_percent": -6.3, "vCPU_hours": 0.18, "longest_run": "Our DFT code, revPBE+D3 single point (16 atoms, 20 k-points, spin-polarised): 36 s on 4 vCPUs (Intel Xeon)"}, {"method": "rVV10", "program": "VASP 6.6.1", "values": {"formation energy": -1.118}, "volume_above_measured_percent": -2.2}, {"method": "vdW-DF-cx", "program": "VASP 6.6.1", "values": {"formation energy": -1.09}, "volume_above_measured_percent": -3.7}, {"method": "vdW-DF2", "program": "VASP 6.6.1", "values": {"formation energy": -1.24}, "volume_above_measured_percent": 5.5}, {"method": "vdW-DF3-opt2", "program": "VASP 6.6.1", "values": {"formation energy": -1.109}, "volume_above_measured_percent": -4.5}], "meta-GGAs": [{"method": "LAK", "program": "VASP 6.6.1", "values": {"formation energy": -1.289}, "volume_above_measured_percent": 0.7}, {"method": "MS2", "program": "VASP 6.6.1", "values": {"formation energy": -1.11}, "volume_above_measured_percent": 0.1}, {"method": "revTPSS", "program": "VASP 6.6.1", "notes": ["In our tests this functional took one or more elements, which it isn't run on, to energies that seem too low by over 0.1 eV per atom. A compound could do the same."], "values": {"formation energy": -1.048}, "volume_above_measured_percent": 1.2}, {"method": "r²SCAN", "program": "our DFT code", "values": {"formation energy": -1.241, "cohesive energy": 4.22}, "volume_above_measured_percent": 0.1, "vCPU_hours": 0.2, "longest_run": "Our DFT code, r²SCAN single point (16 atoms, 20 k-points, spin-polarised): 41 s on 4 vCPUs (Intel Xeon)"}, {"method": "r²SCAN", "program": "VASP 6.6.1", "values": {"formation energy": -1.246, "cohesive energy": 4.21}, "volume_above_measured_percent": 0.1}, {"method": "r²SCAN", "program": "ABINIT 10.8.3", "values": {"formation energy": -1.245}, "volume_above_measured_percent": 0.4}, {"method": "r²SCAN+D3", "program": "our DFT code", "values": {"formation energy": -1.227}, "volume_above_measured_percent": -3.9, "vCPU_hours": 0.2, "longest_run": "Our DFT code, r²SCAN+D3 single point (16 atoms, 20 k-points, spin-polarised): 41 s on 4 vCPUs (Intel Xeon)"}, {"method": "r²SCAN+D4", "program": "our DFT code", "values": {"formation energy": -1.224}, "volume_above_measured_percent": -2.1, "vCPU_hours": 0.14, "longest_run": "Our DFT code, r²SCAN+D4 single point (16 atoms, 20 k-points, spin-polarised): 30 s on 4 vCPUs (Intel Xeon)"}, {"method": "r²SCAN+rVV10", "program": "our DFT code", "values": {"formation energy": -1.226, "cohesive energy": 4.36}, "volume_above_measured_percent": -3.4, "vCPU_hours": 0.25, "longest_run": "Our DFT code, r²SCAN+rVV10 single point (16 atoms, 20 k-points, spin-polarised): 44 s on 4 vCPUs (Intel Xeon)"}, {"method": "r²SCAN-L", "program": "VASP 6.6.1", "notes": ["In our tests this functional took one or more elements, which it isn't run on, to energies that seem too low by over 0.1 eV per atom. A compound could do the same."], "values": {"formation energy": -1.203}, "volume_above_measured_percent": -1.4}, {"method": "SCAN", "program": "VASP 6.6.1", "values": {"formation energy": -1.237}, "volume_above_measured_percent": -1.4}], "hybrid functionals": [{"method": "B3LYP", "program": "our DFT code", "values": {"formation energy": -1.291}, "volume_above_measured_percent": 8.7, "vCPU_hours": 0.73, "longest_run": "Our DFT code, r²SCAN single point (16 atoms, 20 k-points, spin-polarised): 41 s on 4 vCPUs (Intel Xeon)"}, {"method": "HSE06", "program": "our DFT code", "values": {"formation energy": -1.182}, "volume_above_measured_percent": 2.8, "vCPU_hours": 0.56, "longest_run": "Our DFT code, HSE06 relaxation (16 atoms, 15 k-points, 5 steps): 45 s on 16 vCPUs (Intel Xeon)"}, {"method": "HSE06+D3", "program": "our DFT code", "values": {"formation energy": -1.156}, "volume_above_measured_percent": -7.9, "vCPU_hours": 0.85, "longest_run": "Our DFT code, HSE06+D3 relaxation (16 atoms, 24 k-points, 6 steps): 81 s on 16 vCPUs (Intel Xeon)"}, {"method": "HSEsol", "program": "our DFT code", "values": {"formation energy": -1.175}, "volume_above_measured_percent": -2.6, "vCPU_hours": 2.0, "longest_run": "Our DFT code, HSEsol relaxation (16 atoms, 15 k-points, 5 steps): 5.2 min on 16 vCPUs (Intel Xeon)"}, {"method": "PBE0", "program": "our DFT code", "values": {"formation energy": -1.198}, "volume_above_measured_percent": 2.7, "vCPU_hours": 0.48, "longest_run": "Our DFT code, r²SCAN single point (16 atoms, 20 k-points, spin-polarised): 41 s on 4 vCPUs (Intel Xeon)"}, {"method": "r²SCAN0", "program": "our DFT code", "values": {"formation energy": -1.304}, "volume_above_measured_percent": 0.2, "vCPU_hours": 0.73, "longest_run": "Our DFT code, r²SCAN0 single point with band energies (16 atoms, 30 k-points, bands at 2 k-points): 66 s on 16 vCPUs (Intel Xeon)"}, {"method": "r²SCANh", "program": "our DFT code", "values": {"formation energy": -1.267}, "volume_above_measured_percent": 0.2, "vCPU_hours": 0.49, "longest_run": "Our DFT code, r²SCANh relaxation (16 atoms, 15 k-points, 4 steps): 43 s on 16 vCPUs (Intel Xeon)"}]}, "without_a_value": [{"methods": ["AM05 in VASP"], "why": "It ran, and gave no value of this that we count. Its report says: Elemental S couldn't be calculated in AM05, so there is no formation energy."}, {"methods": ["OFR2 in VASP"], "why": "Our set-up doesn't run it."}]}